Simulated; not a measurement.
{"formula": "Sn2TeS", "space_group": "R-3m", "property": "relaxed structure and formation energy", "method": {"name": "r²SCAN+rVV10", "program": "our DFT code"}, "notes": ["A learned potential took the relaxation's first steps, and DFT finished it. No distortion of lower symmetry was looked for, except any that an order of spins or orbitals brings, so the crystal may be unstable against one.", "The values with spin–orbit coupling rest on a further run, with no atom moved. All the others leave it out. In our tests on six compounds, our DFT code and VASP differed by 0.01 eV per atom on average in the coupling's effect on the formation energy.", "The hull is built from a list of measured and predicted phases of these elements, in the same method. Most of those were relaxed by a learned potential and then loosely by DFT, which in a few left the potential's cell as it was.", "The formation energy is relative to grey Sn, trigonal Te and orthorhombic S₈.", "Our list of phases has no other structure of this formula, so none was compared.", "Its two gaps alone don't show whether spin–orbit coupling has inverted the bands."], "caution": "Some of these results are doubtful; see the notes after them.", "values": {"formation_energy_eV_per_atom": -0.333, "energy_above_hull_meV_per_atom": 70, "cohesive_energy_eV_per_atom": 3.46, "band_gap_eV": 0.0, "states_at_fermi_level_per_eV_per_atom": 0.008, "unenhanced_sommerfeld_coefficient_mJ_per_K2_per_mol_of_atoms": 0.018, "density_g_per_cm3": 5.95, "volume_Å3_per_atom": 27.71, "magnetic_order": "none", "formation_energy_with_spin_orbit_eV_per_atom": -0.32, "band_gap_with_spin_orbit_eV": 0.05, "dimensions_of_bonding": 3, "is_polar": false, "nearest_neighbours_Å": {"Sn–S": 2.92, "Sn–Te": 3.14}, "neighbours": {"Sn": "3 S at 2.92 Å and 3 Te at 3.14 Å [SnS₃Te₃ octahedron, angles 86 to 95°]", "Te": "6 Sn at 3.14 Å", "S": "6 Sn at 2.92 Å"}, "shortest_distances_of_other_pairs_Å": {"Sn–Sn": 3.97}, "lowest_mixture_of_other_formulas": [{"formula": "SnS", "space_group": "Pnma", "share_of_atoms": 0.5, "formation_energy_eV_per_atom": -0.522, "structure_is_from": "the Materials Project"}, {"formula": "SnTe", "space_group": "Fm-3m", "share_of_atoms": 0.5, "formation_energy_eV_per_atom": -0.283, "structure_is_from": "the Materials Project"}], "energy_above_that_mixture_meV_per_atom": 70}, "structure": {"cell": {"a": 4.293, "c": 20.827}, "sites": [["Sn", "6c", 0, 0, 0.2411], ["Te", "3a", 0, 0, 0], ["S", "3b", 0, 0, 0.5]], "relaxed_in": "r²SCAN+rVV10", "before_relaxation": {"source": "a calculated one from the Alexandria database", "space_group": "R-3m", "cell": {"a": 4.329, "c": 21.107}, "sites": [["Sn", "6c", 0, 0, 0.241], ["Te", "3a", 0, 0, 0], ["S", "3b", 0, 0, 0.5]]}}, "notes_on_the_results": {"notes": ["The states at the Fermi level are averaged over about 0.1 eV. The mesh of k-points doesn't resolve so few, so they and the Sommerfeld coefficient are only rough.", "Through its 3 Te and 3 S, Sn shares edges with 12 Sn, and corners with 6 Sn (Sn–S/Te–Sn 180°).", "The relaxed crystal is itself among the listed phases, one from Alexandria.", "No moments survive from a start with parallel spins.", "It has no gap, as the valence and conduction bands overlap, by at least 0.10 eV.", "Its bands, in r²SCAN+rVV10, touch or overlap only slightly, and that functional can close a real gap."], "on_the_method": {"known_error": "On compounds with a large volume per atom in our tests, it missed measured formation enthalpies by 0.06 eV per atom and volumes by 1.7% on average. Its competing phases and elements may have used any of our builds. Put on one zero, their energies agreed within 0.13 meV per atom in nine of ten, but about one magnetic run in fifty ended in another state."}}, "run_times": {"relaxation_and_ground_state": ["The learned potential PET-MAD, first guess at the structure, which DFT may not use (4 atoms): 14 s on 4 vCPUs (AMD EPYC).", "Our DFT code, r²SCAN+rVV10 single point, 3 runs (4 atoms, 108 k-points): from 5 s (spin-polarised, light settings) to 7 s (spin-polarised) on 4 vCPUs (AMD EPYC), summing to 17 s.", "Our DFT code, r²SCAN+rVV10 relaxation, 2 runs (4 atoms, 392 k-points): 8 s (2 steps) and 13 s (5 steps) on 4 vCPUs (AMD EPYC).", "Our DFT code, r²SCAN+rVV10 single point with band energies, 3 runs (4 atoms, 196 k-points): from 6 s (bands at 14 k-points) to 12 s (bands at 150 k-points) on 4 vCPUs (AMD EPYC), summing to 24 s.", "Our DFT code, r²SCAN+rVV10 single point with band energies (4 atoms, 196 k-points, bands at 664 k-points): 9 s on 16 vCPUs (AMD EPYC).", "Our DFT code, r²SCAN+rVV10 single point with density of states (4 atoms, 1,323 k-points): 12 s on 4 vCPUs (AMD EPYC).", "Our DFT code, r²SCAN+rVV10+SOC single point with density of states (4 atoms, 1,323 k-points): 27 s on 16 vCPUs (AMD EPYC).", "Our DFT code, r²SCAN+rVV10+SOC single point with band energies, 2 runs (4 atoms, 1,323 k-points): 9 s (bands at 9 k-points) and 9 s (with a search for the band edges over many further k-points) on 16 vCPUs.", "Together these used 20 vCPU-minutes."]}}